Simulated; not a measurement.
{"formula": "Ni2ZrSb", "space_group": "P6_3/mmc", "property": "phonon-limited electrical resistivity", "method": {"name": "Harmonic phonons and their coupling to the electrons by linear response in PBEsol, with spin–orbit coupling, and then the Boltzmann equation, whose result our own script scales to the converged plasma energy", "program": "dft", "known_error": "In our tests on 16 heavy metals it gave 0.6 to 1.3 times the measured resistivities, and typically 0.85 times."}, "notes": ["The mesh of phonons stands for a supercell 13 Å wide. The electrons' smearing of 0.4 eV, with which the phonons were calculated, can hide a weak charge-density wave. For the sums over the Fermi surface, the phonons and their coupling were interpolated onto a much denser mesh.", "The resistivity that is given without an axis is the inverse of the conductivity's mean over directions, the mean free path is a mean too, and the plasma energy a root mean square.", "In our tests on 19 superconductors, which were without spin–orbit coupling, λ in PBEsol missed the value inferred from experiment by a factor of 1.4 on average.", "It's in PBEsol since we don't run r²SCAN's linear response with spin–orbit coupling."], "caution": "Some of these results are doubtful; see the notes after them.", "structure": {"cell": {"a": 4.195, "c": 8.294}, "sites": [["Ni", "4f", "1/3", "2/3", 0.596], ["Zr", "2c", "1/3", "2/3", 0.25], ["Sb", "2a", 0, 0, 0]], "relaxed_in": "r²SCAN", "starting_structure": "a calculated one from the Open Quantum Materials Database"}, "values": {"resistivity_300K_microohm_cm": 53, "resistivity_by_axis_300K_microohm_cm": {"a": 40, "c": 150}, "resistivity_rise_300K_percent_per_K": 0.36, "resistivity_77K_microohm_cm": 8.8, "resistivity_of_8nm_wire_along_best_of_three_axes_300K_microohm_cm": 56, "current_weighted_mean_free_path_300K_nm": 4.2, "drude_lifetime_300K_fs": 9.8, "electronic_thermal_conductivity_by_wiedemann_franz_300K_W_per_m_K": 14, "plasma_energy_eV": 3.1, "plasma_energy_by_axis_eV": {"a": 3.5, "c": 1.7}, "root_mean_square_fermi_speed_1e6_m_per_s": 0.27, "states_of_both_spins_at_fermi_level_per_eV_per_atom": 0.75, "electron_phonon_coupling_lambda": 0.43, "transport_electron_phonon_coupling": 0.47, "phonon_energy_below_which_half_of_the_transport_coupling_lies_meV": 16, "phonon_energy_below_which_half_of_the_resistivity_at_77K_lies_meV": 13}, "ground_state": {"method": "r²SCAN", "program": "dft", "energy_above_hull_meV_per_atom": 30, "magnetic_order": "none"}, "notes_on_the_results": {"notes": ["The values aren't for the structure given, but for the one to which it relaxes again in PBEsol without spin–orbit coupling, where its volume is 1.9% smaller.", "The density of states is averaged over much less than 0.1 eV, and a mean over that range differs from it.", "In μΩ cm, the resistivity is 1207 times the transport coupling, λ_tr, over the square of the plasma energy in eV, times 0.96 for how fully 300 K excites the phonons, and times 0.91 for the rest: the current favours the states that scatter least, and the bands change within kT of the Fermi level. The rise with temperature and the value at 77 K are by Ziman's formula, which at 77 K lay 10 to 80% above the full Boltzmann equation in our tests.", "The wire is a square one along a, the best of three directions at right angles, whose walls scatter every electron diffusely. Wires in other directions may differ: in our two tests on cubic metals, they gave up to 7% more in NiAl, and about twice as much in ReO₃.", "The mean free path isn't scaled to the converged plasma energy, and its convergence with the mesh for the Fermi surface wasn't checked. With an eighth of the points on the mesh for the Fermi surface, the resistivity comes out 2% lower, and the wire's differs by 1%. The full mesh's density of states is within 3% of the converged one. The phonons' own mesh wasn't refined. At q = (0.5, 0, 0) and q = (0.5, 0, 0.5) in the reciprocal axes of the cell that is given, where a distortion would double the primitive cell, the phonons are merely interpolated, so an instability there could be missed."]}, "run_times": {"this_property": ["PBEsol single point, 2 runs (8 atoms): 8 s (108 k-points) and 18 s (864 k-points) on 4 vCPUs (Intel Xeon).", "PBEsol relaxation (8 atoms, 405 k-points, 5 steps): 21 s on 4 vCPUs (Intel Xeon).", "PBEsol+SOC DFPT electron–phonon coupling with its ground state, Boltzmann resistivity and Eliashberg equations (8 atoms, 486 k-points, 18-point q-mesh, 9,216-point fine k- and q-mesh): 85 min on 60 vCPUs (Intel Xeon).", "Together these used 85 vCPU-hours."]}}